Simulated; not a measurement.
{"formula": "YTaO4", "space_group": "P2/c", "property": "a calculation that gave no result", "of": "the paramagnet's gap, local moments and mass enhancement, from its d electrons' repulsion", "method": {"name": "DFT+DMFT, starting from the crystal as relaxed in r²SCAN", "program": "Quantum ESPRESSO 7.5", "settings": {"double_counting": "following", "kelvin": 600, "anion_u": true}, "in_general": "Dynamical mean-field theory solves open d shells' density–density repulsion by quantum Monte Carlo, without magnetic order, spin–orbit coupling or correlations between atoms. It starts from DFT, with a fixed U lowering anions' p levels. U is from linear response (±0.5 eV), and J 70% of the atom's. Gaps are mostly within 1 eV of measurement (Fe₂O₃'s is nearly doubled), γ within about threefold. Some Mott insulators stay metallic. Its bands are r²SCAN's, or PBEsol's if that loop fails, lets a d count run away or loses a high spin. In our tests its gaps on r²SCAN's and PBEsol's bands differed by up to about 0.8 eV, either way. On r²SCAN's its γ was lower in 9 of 10 metals, typically by 15%, and so further below measurement in 8. On r²SCAN's bands over a third of the high-spin oxides of Mn, Fe and Co didn't settle, and so got no values. On PBEsol's, the fluoride MnF₂'s gap is 2 to 4 eV too narrow. Quantum ESPRESSO gives the bands and U. TRIQS gives the orbitals and lattice sums, and w2dynamics the Monte Carlo, which TRIQS repeats. Our own scripts run the loop, fit the self-energy, and derive gaps, masses and γ."}, "notes": ["Its times may leave out other runs that it had begun."], "structure": {"cell": {"a": 5.115, "b": 5.459, "c": 5.305, "beta": 96.46}, "sites": [["Y", "2e", 0, 0.234, 0.25], ["Ta", "2f", 0.5, 0.6947, 0.25], ["O", "4g", 0.2512, 0.0841, 0.5994], ["O", "4g", 0.2683, 0.4367, 0.9925]], "relaxed_in": "r²SCAN", "starting_structure": "a measured one from the Crystallography Open Database"}, "notes_on_the_results": {"notes": ["In PBEsol without spin, the d shell of Ta has under 0.25 states in the nearest 1.5 eV of the filled bands or of the empty ones. That is this method's cut-off, so it finds no open shell to correlate."]}, "run_times": {"this_calculation": ["Quantum ESPRESSO, PBEsol ground state with its orbital projections (12 atoms): 25 s on 16 vCPUs (Intel Xeon)."]}}